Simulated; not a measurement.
{"formula": "SrAu2Zn6", "space_group": "P4/mmm", "property": "relaxed structure and formation energy", "method": {"name": "r²SCAN", "program": "dft", "known_error": "On alloys and other crystals with few anions or none in our tests, it missed measured formation enthalpies by 0.05 eV per atom and volumes by 1.5% on average. Its competing phases and elements may have used any of our builds. Put on one zero, their energies agreed within 0.13 meV per atom in nine of ten, but about one magnetic run in fifty ended in another state."}, "notes": ["The values with spin–orbit coupling rest on a further run, with no atom moved. All the others leave it out.", "The hull is built from a list of measured and predicted phases of these elements, in the same method. Most of those were relaxed by a learned potential and then loosely by DFT, which in a few left the potential's cell as it was.", "In our tests the cohesive energies of 22 transition metals missed by 0.4 eV per atom on average, and a compound carries its elements' errors in proportion.", "The states at the Fermi level are averaged over about 0.1 eV.", "A label such as Zn1 counts that element's sites, in the structure's order.", "The formation energy is relative to fcc Sr (ferromagnetic in r²SCAN, unlike the real metal; the moments lower that metal by about 8 meV per Sr atom), fcc Au and hcp Zn.", "Our list of phases has no other structure of this formula, so none was compared."], "structure": {"cell": {"a": 4.203, "c": 9.19}, "sites": [["Sr", "1a", 0, 0, 0], ["Au", "2h", 0.5, 0.5, 0.1512], ["Zn", "1b", 0, 0, 0.5], ["Zn", "1d", 0.5, 0.5, 0.5], ["Zn", "4i", 0, 0.5, 0.3209]], "relaxed_in": "r²SCAN", "before_relaxation": {"source": "a calculated one from the Alexandria database", "space_group": "P4/mmm", "cell": {"a": 4.254, "c": 9.367}, "sites": [["Sr", "1a", 0, 0, 0], ["Au", "2h", 0.5, 0.5, 0.1485], ["Zn", "1b", 0, 0, 0.5], ["Zn", "1d", 0.5, 0.5, 0.5], ["Zn", "4i", 0, 0.5, 0.3193]]}}, "values": {"formation_energy_eV_per_atom": -0.295, "energy_above_hull_meV_per_atom": 72, "cohesive_energy_eV_per_atom": 2.24, "band_gap_eV": 0.0, "states_at_fermi_level_per_eV_per_atom": 0.27, "unenhanced_sommerfeld_coefficient_mJ_per_K2_per_mol_of_atoms": 0.64, "density_g_per_cm3": 8.94, "volume_Å3_per_atom": 18.03, "magnetic_order": "none", "formation_energy_with_spin_orbit_eV_per_atom": -0.302, "band_gap_with_spin_orbit_eV": 0.0, "states_at_fermi_level_with_spin_orbit_per_eV_per_atom": 0.28, "dimensions_of_bonding": 3, "is_polar": false, "nearest_neighbours_Å": {"Au–Zn": 2.62, "Zn–Zn": 2.67, "Sr–Au": 3.28}, "neighbours": {"Sr": "8 Au at 3.28 Å and 8 Zn at 3.62 Å", "Au": "4 Zn at 2.62 Å, 1 Au at 2.78 Å and 4 Sr at 3.28 Å [1 more Zn at 3.21 Å]", "Zn1": "12 Zn (8 at 2.67 and 4 at 2.97 Å) [distorted cuboctahedron]", "Zn2": "12 Zn (8 at 2.67 and 4 at 2.97 Å)", "Zn3": "2 Au at 2.62 Å, 9 Zn (4 at 2.67, 4 at 2.97 and 1 at 3.29 Å) and 2 Sr at 3.62 Å"}, "lowest_mixture_of_other_formulas": [{"formula": "SrAu4Zn9", "space_group": "I4/mcm", "share_of_atoms": 0.35, "formation_energy_eV_per_atom": -0.346, "structure_is_by_analogy": true}, {"formula": "Sr4Zn51", "space_group": "R-3", "share_of_atoms": 0.344, "formation_energy_eV_per_atom": -0.219, "structure_is_from": "the Materials Project"}, {"formula": "SrAu2Zn2", "space_group": "I4/mmm", "share_of_atoms": 0.305, "formation_energy_eV_per_atom": -0.558, "structure_is_from": "OQMD"}], "energy_above_that_mixture_meV_per_atom": 72}, "notes_on_the_results": {"notes": ["DFT reaches this structure both by itself and after a learned potential has taken the relaxation's first steps. No distortion of lower symmetry was looked for, except any that an order of spins or orbitals brings, so the crystal may be unstable against one.", "No lower state came from starting with parallel spins."]}, "run_times": {"relaxation_and_ground_state": ["The learned potential PET-MAD, first guess at the structure, which DFT may not use (9 atoms): 10 s on 4 vCPUs (AMD EPYC).", "r²SCAN single point, 6 runs (9 atoms): from 10 s (64 k-points, spin-polarised) to 16 s (576 k-points) on 4 vCPUs (AMD EPYC), summing to 73 s.", "r²SCAN relaxation, 3 runs (9 atoms): from 14 s (100 k-points, 4 steps) to 25 s (256 k-points, 6 steps) on 4 vCPUs (AMD EPYC), summing to 57 s.", "r²SCAN relaxation (9 atoms, 576 k-points, 4 steps): 11 s on 16 vCPUs (AMD EPYC).", "r²SCAN single point with band energies (9 atoms, 294 k-points, bands at 144 k-points): 10 s on 16 vCPUs (AMD EPYC).", "r²SCAN single point with density of states (9 atoms, 128 k-points, 1,024-point k-mesh for the density of states): 14 s on 4 vCPUs (AMD EPYC).", "r²SCAN+SOC single point with density of states (9 atoms, 128 k-points, 1,024-point k-mesh for the density of states): 20 s on 16 vCPUs (AMD EPYC).", "Together these used 21 vCPU-minutes."]}}